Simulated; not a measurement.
{"formula": "La3LuSe6", "space_group": "Pnnm", "property": "a calculation that gave no result", "of": "relaxed structure and ground state", "method": {"name": "HSE06", "program": "VASP 6.6.1", "in_general": "The crystal is relaxed with density functional theory in VASP, a plane-wave PAW code, using HSE06, a hybrid functional with a quarter of exact exchange at short range, with spin. DFT starts from a learned potential's guess (PET-MAD or PET-OMat) where that lies near the starting structure, and from the starting structure too where the guess goes far. A few collinear magnetic orders are tried wherever a moment survives, and the relaxation keeps the starting symmetry unless such an order lowers it. All this is at 0 K, for perfectly ordered crystals, without zero-point energy, spin–orbit coupling, a Hubbard U or long-range dispersion forces. VASP gives the energies, forces and stresses, and our own optimiser moves the atoms and the cell, with the stress corrected for the finite cutoff."}, "notes": ["Its times may leave out other runs that it had begun."], "structure": {"relaxed_in": null, "starting_structure": "a measured one from the Crystallography Open Database", "before_relaxation": {"space_group": "Pnnm", "cell": {"a": 14.62, "b": 17.574, "c": 4.154}, "sites": [["La", "4g", 0.2483, 0.0998, 0], ["La", "4g", 0.3191, 0.8488, 0], ["La", "4g", 0.4509, 0.2814, 0], ["Lu", "2a", 0, 0, 0], ["Lu", "2c", 0, 0.5, 0], ["Se", "4g", 0.105, 0.2457, 0], ["Se", "4g", 0.1255, 0.8902, 0], ["Se", "4g", 0.1866, 0.7102, 0], ["Se", "4g", 0.1875, 0.4764, 0], ["Se", "4g", 0.4091, 0.5785, 0], ["Se", "4g", 0.4767, 0.1051, 0]]}}, "notes_on_the_results": {"notes": ["The cell is over our size limit for HSE06 in VASP, which counts its volume, electrons and k-points."]}, "run_times": {"this_calculation": ["The learned potential PET-MAD, first guess at the structure, which DFT may not use (40 atoms): 10 s on 4 vCPUs (AMD EPYC).", "VASP, r²SCAN single point, 2 runs (40 atoms): 61 min (24 k-points) and 2.0 h (6 k-points, spin-polarised, light settings) on 16 vCPUs.", "The learned potential PET-OMat, finite-difference Hessian to precondition DFT's relaxation (40 atoms): 13 s on 4 vCPUs (AMD EPYC).", "VASP, r²SCAN relaxation (40 atoms, 10 k-points, 13 steps): 5.3 h on 16 vCPUs (AMD EPYC).", "VASP, r²SCAN single point, unfinished (40 atoms, 32 k-points): 6.0 h on 16 vCPUs (AMD EPYC).", "Together these used 229 vCPU-hours."]}}